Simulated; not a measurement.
{"formula": "ZrW2", "space_group": "Fd-3m", "property": "shifts of the vibrations at Γ with pressure", "method": {"name": "harmonic modes at Γ, from force constants by perturbation theory in r²SCAN, in cells with 2% less and more volume, with the shape and atoms relaxed", "program": "The DFT code, with our own scripts for the modes and their slopes", "known_error": "In our only test on a metal, Sb, the slope was nearly twice the measured one, while in 14 insulators without moments, half of 62 measured slopes, all under 10 cm⁻¹ per GPa, were met within 0.4."}, "notes": ["A Grüneisen parameter is −d ln ν/d ln V, and a slope is that times the frequency over the bulk modulus, both at zero pressure and 0 K.", "In our tests, two codes' Grüneisen parameters differed by up to 0.15 for lines above 170 cm⁻¹, and mostly by up to 0.4 for those from 90 to 150, and none under 90 was compared. For a line near 90 cm⁻¹ that pressure softens fast, they were −5.9 and −4.4.", "In our tests on 20 non-magnetic metals in r²SCAN, 1.5 times the k-points along each axis changed the highest line's Grüneisen parameter by 3% or less in 18, and by 10 and 14% in the other two.", "The k-points can move a metal's low modes far: in our tests a denser mesh raised one by half in one metal, and made a large imaginary one real in another.", "The values leave out spin–orbit coupling."], "caution": "Some of these results are doubtful; see the notes after them.", "structure": {"origin_choice": 2, "cell": {"a": 7.632}, "sites": [["Zr", "8a", 0.125, 0.125, 0.125], ["W", "16d", 0.5, 0.5, 0.5]], "relaxed_in": "r²SCAN", "starting_structure": "a measured one from the Crystallography Open Database"}, "values": {"highest_mode_slope_cm-1_per_GPa": 2.6, "highest_mode_gruneisen_parameter": 2.27, "least_gruneisen_parameter_of_modes_from_50_cm-1": 0.2, "modes": [{"frequency_cm-1": 141, "symmetry": "T2u", "allowed_in": "neither Raman nor infrared", "gruneisen_parameter": 0.2, "slope_cm-1_per_GPa": 0.2, "kinetic_energy_and_motion": "W 100%"}, {"frequency_cm-1": 166, "symmetry": "T1u", "allowed_in": "infrared", "gruneisen_parameter": 1.7, "slope_cm-1_per_GPa": 1.3, "kinetic_energy_and_motion": "Zr 65%, W 35%"}, {"frequency_cm-1": 170, "symmetry": "Eu", "allowed_in": "neither Raman nor infrared", "gruneisen_parameter": 1.78, "slope_cm-1_per_GPa": 1.4, "kinetic_energy_and_motion": "W 100%"}, {"frequency_cm-1": 205, "symmetry": "T1u", "allowed_in": "infrared", "gruneisen_parameter": 2.0, "slope_cm-1_per_GPa": 1.8, "kinetic_energy_and_motion": "W 85%, Zr 15%"}, {"frequency_cm-1": 205, "symmetry": "T2g", "allowed_in": "Raman", "gruneisen_parameter": 1.38, "slope_cm-1_per_GPa": 1.3, "kinetic_energy_and_motion": "Zr 100%"}, {"frequency_cm-1": 257, "symmetry": "A2u", "allowed_in": "neither Raman nor infrared", "gruneisen_parameter": 2.27, "slope_cm-1_per_GPa": 2.6, "kinetic_energy_and_motion": "W 100%"}], "bulk_modulus_GPa": 223}, "ground_state": {"method": "r²SCAN", "program": "dft", "energy_above_hull_meV_per_atom": 0, "magnetic_order": "none"}, "notes_on_the_results": {"notes": ["If it's really a metal, free electrons largely hide the infrared lines.", "A separate calculation of its harmonic spectrum, by frozen waves, found no imaginary mode at its own wavevectors.", "The remaining notes are on the crystal's structure and ground state.", "Learned potentials relaxed some other structures of this formula and put them higher, and DFT didn't calculate them, so one may still be lower."]}, "run_times": {"this_property": ["r²SCAN relaxation in a fixed cell (6 atoms, 9×9×9 k-mesh, 1 step): 5 s on 4 vCPUs (AMD EPYC 9R45).", "r²SCAN relaxation in a fixed cell, 2 runs (6 atoms, 9×9×9 k-mesh, 1 step): 9 s each on 4 vCPUs (AMD EPYC).", "r²SCAN DFPT Γ-point phonons with their ground state, 3 runs (6 atoms, 9×9×9 k-mesh): 81 s to 2.2 min each on 16 vCPUs (AMD EPYC), summing to 5.0 min.", "Together these used 82 vCPU-minutes."]}}